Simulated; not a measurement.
{"formula": "YCrB4", "space_group": "Pbam", "property": "relaxed structure and formation energy", "method": {"name": "r²SCAN", "program": "dft", "known_error": "On magnetic metals in our tests, it missed measured formation enthalpies by 0.08 eV per atom and volumes by 2% on average."}, "notes": ["A learned potential took the relaxation's first steps, and DFT finished it. No distortion of lower symmetry was looked for, except any that an order of spins or orbitals brings, so the crystal may be unstable against one.", "The hull is built from a list of measured and predicted phases of these elements, in the same method. Most of those were relaxed by a learned potential and then loosely by DFT, which in a few left the potential's cell as it was.", "In our tests the cohesive energies of 22 transition metals missed by 0.4 eV per atom on average, and a compound carries its elements' errors in proportion.", "A label such as B1 counts that element's sites, in the structure's order.", "Our list of phases has no other structure of this formula, so none was compared.", "r²SCAN puts the magnetic metals Cr, Fe and Co too low in energy beside many of their compounds, so one that has been made can seem unstable, most of all where that element is among its competing phases. In our tests, the formation energies of CoSb, Co₂P, Zr₂Co, HfCo₂, FeGe, FeSi and Cr₃Si lay about 0.1 to 0.2 eV per atom above measured ones, but those of Pt's alloys with Cr or Fe (CrPt₃, FePt, FePt₃ and Fe₃Pt) lay about as far below.", "r²SCAN can give a metal moments that are too large, or that the real one lacks, and can choose the wrong order."], "caution": "Some of these results are doubtful; see the notes after them.", "values": {"formation_energy_eV_per_atom": -0.701, "energy_above_hull_meV_per_atom": 0, "cohesive_energy_eV_per_atom": 6.1, "band_gap_eV": 0.0, "states_at_fermi_level_per_eV_per_atom": 0.04, "unenhanced_sommerfeld_coefficient_mJ_per_K2_per_mol_of_atoms": 0.09, "density_g_per_cm3": 5.18, "volume_Å3_per_atom": 9.84, "magnetic_order": "antiferromagnetic", "kind_of_order_is_decided_in_this_method": true, "net_moment_μB_per_formula_unit": 0.0, "dimensions_of_bonding": 3, "is_polar": false, "nearest_neighbours_Å": {"B–B": 1.72, "Cr–B": 2.28, "Y–B": 2.62}, "neighbours": {"Y": "14 B at 2.62 to 2.75 Å, 4 Cr (2 at 3.06, 1 at 3.07 and 1 at 3.09 Å) and 2 Y at 3.46 Å", "Cr": "10 B (6 at 2.28, 2 at 2.30 and 2 at 2.31 Å), 1 Cr at 2.42 Å and 4 Y (2 at 3.06, 1 at 3.07 and 1 at 3.09 Å)", "B1": "3 B (1 at 1.74 and 2 at 1.83 Å), 2 Cr at 2.31 Å and 4 Y (2 at 2.66 and 2 at 2.75 Å)", "B2": "3 B (1 at 1.72 and 2 at 1.74 Å), 4 Cr at 2.28 Å and 2 Y at 2.62 Å", "B3": "3 B (1 at 1.74, 1 at 1.80 and 1 at 1.81 Å), 2 Cr at 2.30 Å and 4 Y (2 at 2.70 and 2 at 2.73 Å)", "B4": "3 B (1 at 1.81 and 2 at 1.83 Å), 2 Cr at 2.28 Å and 4 Y (2 at 2.69 and 2 at 2.73 Å)"}, "lowest_mixture_of_other_formulas": [{"formula": "YB4", "space_group": "P4/mbm", "share_of_atoms": 0.417, "formation_energy_eV_per_atom": -0.66, "structure_is_from": "the Materials Project"}, {"formula": "Y3CrB7", "space_group": "Cmcm", "share_of_atoms": 0.306, "formation_energy_eV_per_atom": -0.639, "structure_is_by_analogy": true}, {"formula": "CrB", "space_group": "I4_1/amd", "share_of_atoms": 0.278, "formation_energy_eV_per_atom": -0.424, "structure_is_from": "the Materials Project"}], "energy_above_that_mixture_meV_per_atom": -113}, "measured": ["Measured at an unlisted temperature: a = 5.972 Å, b = 11.460 Å and c = 3.461 Å (Kuz’ma, Kristallografiya 15, 372, 1970; COD 1511723). The relaxed volume is 0.3% smaller. In the measured cell, the relaxed fractional coordinates put every atom within 0.14 Å of its measured place.", "Measured: band gap 0.17 eV.", "Measured: band gap 0.2 eV (orthorhombic YCrB4 type, 300 K, X-ray absorption and emission spectroscopy).", "Measured: density 5.14 g/cm³ (YCrB4 type).", "Measured: volume 9.87 Å³/atom (diffraction)."], "structure": {"cell": {"a": 5.942, "b": 11.489, "c": 3.458}, "sites": [["Y", "4g", 0.1239, 0.1512, 0], ["Cr", "4g", 0.1262, 0.4173, 0], ["B", "4h", 0.0251, 0.691, 0.5], ["B", "4h", 0.113, 0.5465, 0.5], ["B", "4h", 0.1377, 0.9678, 0.5], ["B", "4h", 0.2179, 0.8155, 0.5]], "relaxed_in": "r²SCAN", "before_relaxation": {"source": "a measured one from the Crystallography Open Database", "space_group": "Pbam", "cell": {"a": 5.972, "b": 11.46, "c": 3.461}, "sites": [["Y", "4g", 0.125, 0.15, 0], ["Cr", "4g", 0.125, 0.419, 0], ["B", "4h", 0.015, 0.68, 0.5], ["B", "4h", 0.115, 0.55, 0.5], ["B", "4h", 0.16, 0.965, 0.5], ["B", "4h", 0.22, 0.815, 0.5]]}}, "notes_on_the_results": {"notes": ["The states at the Fermi level are averaged over about 0.1 eV. Its bands overlap so little that this average may be what gives it most of them, so they and the Sommerfeld coefficient are only rough.", "The formation energy is relative to hcp Y (ferromagnetic in r²SCAN, unlike the real metal; the moments lower it by about 40 meV per atom), antiferromagnetic bcc Cr and α-rhombohedral B.", "The relaxed crystal is itself among the listed phases, one from the Materials Project, and the Materials Project or the COD lists a sample in its space group.", "It has no gap, as the valence and conduction bands overlap, by at least 0.12 eV."]}, "run_times": {"relaxation_and_ground_state": ["r²SCAN single point, 2 runs (24 atoms, 48 k-points, spin-polarised): 17 to 20 s each on 4 vCPUs (AMD EPYC).", "r²SCAN single point, 32 runs: from 6 s (24 atoms, 210 k-points, light settings) to 87 s (24 atoms, 360 k-points, spin-polarised) on 16 vCPUs, summing to 20 min.", "r²SCAN relaxation, 8 runs (spin-polarised): from 54 s (24 atoms, 180 k-points, 5 steps) to 3.4 min (48 atoms, 72 k-points, 7 steps) on 16 vCPUs, summing to 17 min.", "r²SCAN single point with band energies, 2 runs (24 atoms, 360 k-points, spin-polarised): 45 s (bands at 27 k-points) and 67 s (bands at 179 k-points) on 16 vCPUs (AMD EPYC).", "Together these used 10 vCPU-hours."]}}